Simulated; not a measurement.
{"formula": "CsIO3", "space_group": "R3m", "property": "Pockels effect", "method": {"name": "r²SCAN perturbation theory for χ⁽²⁾, the Raman tensors, the Born charges and the vibrations at Γ, in a clamped cell at 0 K and at low optical frequency", "program": "The DFT code, with our own scripts for combining those by Veithen, Gonze and Ghosez's formula", "known_error": "In our tests on ten bulk crystals with gaps over 1.5 eV in r²SCAN, a main entry was typically 16% from the measured one and 0.6 to 1.3 times it, but three or four times off against films of AlN and GaN, and other entries were rougher."}, "notes": ["r is in Voigt's notation, with x along a and z along c. Symmetry gives the entries that aren't listed, and all change sign in the inverted crystal.", "Each largest value is over all polarisations of the light and directions of the field. The field's sense, which isn't given, is the one that makes r positive, and its parts' signs follow that.", "A field E changes the refractive index n by −n³rE/2.", "A direction in square brackets is a lattice vector's.", "The values leave out spin–orbit coupling.", "The remaining notes are on the crystal's structure and ground state.", "The gap in r²SCAN is typically 20 to 30% too narrow, by our tests.", "With spin–orbit coupling a gap in r²SCAN is usually too narrow, so it needn't be nearer the real one than the gap without."], "structure": {"cell": {"a": 6.632, "c": 8.122}, "sites": [["Cs", "3a", 0, 0, 0], ["I", "3a", 0, 0, 0.4823], ["O", "9b", 0.1399, 0.8601, 0.3787]], "relaxed_in": "r²SCAN", "starting_structure": "a calculated one from the Open Quantum Materials Database"}, "values": {"largest_r_pm_per_V": 4.65, "largest_n3r_pm_per_V": 25.8, "largest_n3r_over_the_permittivity_along_the_field_pm_per_V": 4.19, "of_the_largest_r": {"light_polarised": "at θ = 45° from z and φ = 30° from x", "field": "at θ = 48° from z and φ = 30° from x", "electrons_part_pm_per_V": 3.05, "ions_part_pm_per_V": 1.6, "clamped_permittivity_along_the_field": 6.25, "vibrations_that_give_most": [{"frequency_cm-1": 740, "part_pm_per_V": 1.84, "kinetic_energy": "87% on O and 13% on I"}, {"frequency_cm-1": 767, "part_pm_per_V": 0.71, "kinetic_energy": "92% on O"}, {"frequency_cm-1": 78, "part_pm_per_V": -0.66, "kinetic_energy": "57% on Cs, 32% on I and 12% on O"}]}, "of_the_largest_n3r": {"light_polarised": "along [1 −1 −1]", "field": "at θ = 52° from z and φ = 150° from x", "refractive_index": 1.783, "r_pm_per_V": 4.55, "electrons_part_pm_per_V": 3.07, "ions_part_pm_per_V": 1.48, "vibrations_that_give_most": [{"frequency_cm-1": 740, "part_pm_per_V": 2.03, "kinetic_energy": "87% on O and 13% on I"}, {"frequency_cm-1": 78, "part_pm_per_V": -0.76, "kinetic_energy": "57% on Cs, 32% on I and 12% on O"}]}, "of_the_largest_n3r_over_the_permittivity": {"light_polarised": "at θ = 50° from z and φ = 30° from x", "field": "at θ = 38° from z and φ = 30° from x", "refractive_index": 1.773, "r_pm_per_V": 4.52, "electrons_part_pm_per_V": 2.97, "ions_part_pm_per_V": 1.55, "clamped_permittivity_along_the_field": 6.02, "vibrations_that_give_most": [{"frequency_cm-1": 740, "part_pm_per_V": 1.57, "kinetic_energy": "87% on O and 13% on I"}, {"frequency_cm-1": 767, "part_pm_per_V": 0.85, "kinetic_energy": "92% on O"}]}, "r_pm_per_V": {"r33": -3.99, "r51": -2.64, "r13": -2.21, "r22": 1.65}, "electrons_parts_pm_per_V": {"r33": -2.07, "r51": -1.88, "r13": -1.65, "r22": 1.08}, "ions_parts_pm_per_V": {"r33": -1.92, "r51": -0.75, "r13": -0.56, "r22": 0.57}, "refractive_indices_for_light_polarised": {"across c": 1.824, "along c": 1.709}}, "ground_state": {"method": "r²SCAN", "program": "dft", "energy_above_hull_meV_per_atom": 0, "magnetic_order": "none"}, "notes_on_the_results": {"notes": ["The electrons' response keeps r²SCAN's own gap, which is about 3.5 eV on its k-mesh, though a mesh can miss the band edges. The cell is clamped, as above its acoustic resonances, so the part that a piezoelectric strain adds is left out."]}, "run_times": {"this_property": ["r²SCAN DFPT Raman tensors and χ⁽²⁾ with their ground state (5 atoms, 4×4×4 k-mesh, 6×6×6 k-mesh for the density and further k-points of its own for the field's response): 31 s on 16 vCPUs (AMD EPYC).", "r²SCAN DFPT Γ-point phonons, permittivity and Born charges with their ground state (5 atoms, 108 k-points, further k-points of its own for the field's response): 24 s on 4 vCPUs (AMD EPYC).", "Together these used 9.9 vCPU-minutes."]}}